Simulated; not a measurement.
{"formula": "Y3Mg3Ir2Pd", "space_group": "P-62m", "property": "surface energy and work function", "of": {"face": "(1 1 -2 0)", "terminations": ["half a plane of Mg, with 2 Mg at 0.94 Å beneath it as cut", "half a plane of Mg, with 2 Y at 0.29 Å beneath it as cut"]}, "method": {"name": "r²SCAN on a slab", "program": "dft", "known_error": "In our r²SCAN tests, work functions were 0.2 eV too low on average and up to 0.7 (37 faces of 16 crystals), and five elements' mean surface energies within 21% of measurement; compounds' are untested."}, "notes": ["The surface stress is rough: in our test on one face of a metal, it went from 0.8 to 1.9 N/m with the mesh and the thickness.", "The cut leaves half of one plane on each side, and a face that ends in a whole plane can have very different values.", "The cut breaks 21.7 Y–Mg (3.17 to 3.33 Å), 7.9 Y–Ir (2.98 Å), 5.9 Mg–Ir (2.82 Å), 2.0 Mg–Mg (3.16 Å), 2.0 Mg–Pd (2.70 Å) and 2.0 Y–Pd (3.07 Å) bonds per nm², for the two new faces together.", "The slab's two sides differ, so its energy and stress are their means, and any pair of numbers is in the order of the terminations.", "The slab is bare and stoichiometric. A learned potential (PET-OMat) chose its cut and starting positions, from which r²SCAN relaxed it, with its middle held. A reconstruction may have been missed, and no other thickness was tried.", "The values leave out spin–orbit coupling."], "structure": {"cell": {"a": 7.364, "c": 3.981}, "sites": [["Y", "3f", 0.4168, 0, 0], ["Mg", "3g", 0.752, 0, 0.5], ["Ir", "2d", "1/3", "2/3", 0.5], ["Pd", "1a", 0, 0, 0]], "relaxed_in": "r²SCAN", "starting_structure": "a calculated one from the Open Quantum Materials Database", "slab": {"atoms": 54, "thickness_A": 11.0, "surface_cell": {"a": 3.98, "b": 25.51, "gamma": 90.0}}}, "values": {"mean_surface_energy_J_per_m2": 1.19, "work_function_eV": [3.47, 2.88], "mean_tensile_surface_stress_averaged_over_directions_N_per_m": 1.8, "outer_atoms_move_out_from_slab_middle_A": [{"Mg": -0.1}, {"Mg": 0.08}]}, "ground_state": {"method": "r²SCAN", "program": "dft", "energy_above_hull_meV_per_atom": 0, "magnetic_order": "none"}, "notes_on_the_results": {"notes": ["Another cut of this face gives 1.16 J/m², as the mean of its two sides."]}, "run_times": {"this_property": ["The learned potential PET-OMat, first guess at the structure, which DFT may not use (9 atoms): 6 s on 4 vCPUs (AMD EPYC).", "The learned potential PET-OMat, screening and relaxations of candidate slabs, 3 runs (at most 112 atoms): from 20 s (1 face) to 3.6 min (10 faces) on 16 vCPUs (AMD EPYC), summing to 4.6 min.", "r²SCAN relaxation in a fixed cell, 5 runs (cell with vacuum): from 32 s (27 atoms, 25 k-points, 4 steps) to 3.2 min (54 atoms, 20 k-points, 5 steps) on 16 vCPUs (Intel Xeon), summing to 7.6 min.", "r²SCAN single point, 7 runs: from 34 s (27 atoms, 64 k-points, cell with vacuum) to 4.2 min (54 atoms, 42 k-points, cell with vacuum) on 16 vCPUs (Intel Xeon), summing to 12 min.", "r²SCAN single point, 3 runs (9 atoms): from 45 s (1,088 k-points) to 2.8 min (1,260 k-points) on 4 vCPUs (Intel Xeon), summing to 6.3 min.", "Together these used 6.9 vCPU-hours.", "These runs were for 5 cuts of its faces together."]}}